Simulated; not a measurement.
{"material": "amorphous SiO₂/largely crystalline HfO₂ with an oxide layer of 75% Nd and 25% Sr", "family": "dipole layers between amorphous silica and largely crystalline hafnia", "design": {"dopant": "Nd", "codopant": "Sr", "share": 25}, "added_cations_1e14_per_cm2": {"Nd": 5.44, "Sr": 1.81}, "method": "Learned potentials made this structure. NEP89 quenched the two films, and PET-MAD relaxed them, and then, with every mass set to 25 u, melted the middle of the stack at 5000 K, held it at 3200 K for 4.5 ps, cooled it to 1400 K in 9 ps and then to 100 K, and relaxed it. r²SCAN in our DFT code at 500 eV (PAW, Γ point, dipole correction) then relaxed it for up to 12 steps, towards 0.12 eV/Å. Atoms tagged 0 stayed where the potentials put them, and those tagged 2 moved as one body. The undoped stacks' and crystalline oxides' values were calculated beforehand in our DFT code, with the same PAW files. A threshold shift is the vacuum step of a blank, which is the same stack with a layer of HfO₂, less this stack's. The learned potential is poor for open 4f shells, so it melted La in place of Nd, and only the DFT relaxation tells the two apart. There Nd is trivalent, with its 4f electrons held in the core, so their levels are left out of the gap.", "check_against_measurements": "This method missed its check: for six elements, differences between mean shifts were 0.32 V off, where 0.25 was allowed and predicting no change gives 0.44. That supports a large change's direction, and not its size. The other quantities are unchecked. No measured shift was compared for Nd. Measured with Sr alone, in other stacks: the most negative of five caps of unknown dose (Kirsch et al., Applied Physics Letters, 2008), whose shifts were 0.25 to 0.6 V in size (Sivasubramani et al., VLSI Symposium 2007).", "limits": "There is no silicon channel, gate metal or fixed charge, and the layer was put at the interface by hand. The potentials have no explicit long-range electrostatics. PET-MAD's energies favour large dipoles more than r²SCAN's do, so it probably exaggerates differences between layers. The slab's free faces can set its gap. The melt's height is fixed by an assumed volume for each oxide, which the added thickness mostly repeats.", "note": "This is one small glass. Its step scatters from glass to glass by 0.6 to 1.2 V, depending on the layer, so only the mean of many is a prediction. A state's shares are as our DFT code divides it among the atoms, and another division would give other shares.", "caution": "Some of these results are doubtful; see the notes after them.", "zero_of_the_shifts": "The blank only adds HfO₂ to HfO₂, which should shift nothing, yet its vacuum step lies 0.26 ± 0.05 V from that of the stack with no layer, for an unknown cause. So the zero of these shifts is unsure by about that much, and those from the blank were mostly more negative than the measured ones.", "threshold_shift_of_all_cells_V": {"mean": -0.916, "standard_error": 0.079, "cells": 127, "mean_from_the_stack_with_no_layer": -0.652}, "r2SCAN": {"vacuum_step_hafnia_less_silica_eV": 1.518, "slab_gap_eV": 2.71, "highest_filled_state_shares": {"O": 0.96, "Si": 0.0, "Hf": 0.04, "Nd": 0.0, "Sr": 0.0}, "lowest_empty_state_shares": {"O": 0.68, "Si": 0.27, "Hf": 0.0, "Nd": 0.02, "Sr": 0.02}, "threshold_shift_V": -3.195, "largest_force_left_eV_per_angstrom": 0.114, "dopants": {"Nd": {"effective_coordination_number": 4.77, "oxygen_bond_angstrom": 2.348, "share_of_its_oxygens_on_Si": 0.52, "share_of_its_oxygens_on_Hf": 0.52}, "Sr": {"effective_coordination_number": 3.85, "oxygen_bond_angstrom": 2.46, "share_of_its_oxygens_on_Si": 1.0, "share_of_its_oxygens_on_Hf": 0.0}}, "Si_O_Si_bridges": 40, "oxygens_on_one_Si": 16, "O_O_bonds": 0}, "structure_from_the_learned_potentials": {"cell_angstrom": [10.5, 10.5, 30.0], "elements": "O O O O Si O O Si Si Si O O Si O O O O Si Si O O O O O Si Si O Si O O O O O Si Si Si O Si Si Si Si O O O O O O Si O O O O O O O O O O Si Si Si O O Si O O Si O O O Si O O O Hf O O Hf O O O Hf O O Hf O Hf Hf O O O O Hf Hf Hf O O O Hf Hf O O O O O O O Hf Hf Hf Hf O O Hf Hf O O O O Hf O O Hf Hf O Hf O Hf O O O Hf O O O O O O Hf O O O O O Nd Nd Nd Nd O O O Nd O O Nd O O O Sr O O O Sr", "tags": "0100101111100111011011101001101010000000011100100110101000010000011011102121121212222122211211122112222222111111122211111211211212121212222212111111111111111111111", "positions_angstrom": [[6.782, 2.084, 7.739], [10.017, 6.927, 10.5], [2.41, 1.189, 8.536], [6.141, 0.869, 5.499], [1.372, 3.976, 17.062], [6.708, 7.78, 6.768], [3.106, 5.308, 12.822], [10.275, 0.533, 11.841], [10.168, 5.281, 10.021], [6.279, 0.478, 13.807], [9.883, 1.548, 13.044], [4.824, 8.987, 5.62], [7.979, 6.825, 7.186], [4.792, 7.217, 12.258], [4.838, 6.303, 9.832], [0.563, 3.519, 15.685], [10.348, 5.186, 8.421], [2.34, 0.425, 10.002], [8.437, 6.903, 10.012], [9.706, 1.882, 8.142], [1.232, 0.978, 11.086], [0.96, 10.042, 14.471], [8.466, 5.204, 10.11], [5.014, 4.557, 7.936], [5.159, 10.388, 10.977], [10.426, 5.354, 6.806], [1.465, 5.712, 6.354], [8.576, 2.456, 13.65], [2.086, 9.347, 9.633], [2.702, 5.34, 8.632], [0.74, 4.612, 10.932], [10.083, 3.88, 6.249], [8.596, 3.821, 12.803], [9.359, 0.531, 8.976], [7.016, 2.098, 6.126], [4.957, 0.007, 6.227], [5.346, 5.989, 5.678], [6.513, 0.741, 8.596], [1.21, 9.049, 8.26], [5.143, 7.518, 6.287], [9.977, 2.309, 6.595], [7.131, 7.354, 10.819], [10.248, 9.49, 12.284], [7.128, 1.769, 13.099], [9.336, 6.486, 6.31], [7.905, 10.429, 8.615], [3.68, 0.567, 10.883], [2.366, 6.455, 7.505], [0.948, 1.643, 6.26], [5.112, 8.918, 10.288], [6.069, 0.996, 10.133], [7.331, 5.355, 7.375], [1.861, 5.459, 16.561], [8.602, 1.874, 5.786], [4.135, 3.714, 10.288], [1.222, 7.476, 8.05], [6.362, 3.542, 5.726], [3.753, 7.246, 7.151], [2.174, 0.802, 6.94], [5.488, 7.415, 10.822], [5.979, 4.816, 6.656], [10.334, 9.829, 8.535], [5.356, 10.391, 7.825], [4.13, 4.898, 9.253], [1.809, 9.721, 6.912], [4.982, 5.967, 14.655], [4.63, 5.759, 13.139], [3.577, 0.885, 6.12], [9.287, 0.836, 10.563], [9.097, 5.978, 16.765], [0.162, 8.816, 13.834], [8.545, 7.534, 8.505], [7.668, 5.633, 22.674], [9.469, 10.431, 17.151], [2.416, 6.752, 22.971], [9.34, 6.965, 20.8], [4.441, 7.099, 18.796], [9.418, 1.501, 22.972], [0.3, 4.174, 18.331], [7.666, 8.16, 22.482], [5.969, 0.99, 17.169], [4.166, 4.169, 24.071], [4.158, 2.912, 22.488], [5.917, 8.125, 24.434], [2.416, 1.504, 22.972], [5.392, 4.946, 17.387], [5.918, 6.751, 22.966], [4.166, 9.418, 24.069], [2.419, 5.318, 24.501], [9.349, 1.785, 20.817], [1.055, 7.492, 13.53], [0.664, 8.159, 22.485], [7.646, 8.364, 20.377], [2.61, 0.799, 18.812], [3.989, 3.245, 20.486], [5.92, 5.317, 24.494], [0.665, 2.91, 22.49], [5.816, 9.48, 20.631], [4.539, 10.406, 16.358], [5.918, 1.502, 22.971], [9.418, 2.874, 24.442], [2.414, 8.126, 24.44], [5.917, 0.066, 24.497], [2.418, 0.068, 24.498], [4.166, 0.387, 22.679], [7.666, 2.909, 22.487], [7.68, 4.492, 18.723], [9.449, 5.784, 18.821], [7.731, 3.219, 20.41], [9.248, 0.493, 19.082], [4.043, 8.405, 20.244], [4.933, 0.906, 14.593], [9.457, 8.192, 14.728], [0.667, 9.414, 24.069], [7.668, 9.414, 24.067], [9.418, 0.064, 24.499], [2.414, 1.733, 20.803], [0.588, 1.401, 18.877], [2.338, 4.245, 20.287], [5.926, 0.546, 19.271], [9.511, 4.307, 20.46], [7.668, 0.384, 22.68], [0.669, 3.115, 20.245], [6.05, 5.825, 19.098], [9.416, 8.123, 24.437], [0.717, 8.124, 20.331], [4.309, 9.938, 18.63], [7.669, 4.168, 24.067], [5.248, 8.622, 16.211], [9.416, 5.317, 24.496], [2.314, 2.751, 17.474], [0.668, 4.166, 24.074], [2.456, 7.163, 20.892], [5.916, 2.877, 24.439], [7.637, 7.116, 18.743], [0.668, 0.383, 22.679], [0.669, 5.632, 22.68], [2.416, 2.876, 24.444], [9.419, 6.75, 22.967], [4.158, 8.162, 22.485], [6.062, 1.767, 20.899], [4.166, 5.635, 22.68], [4.305, 1.961, 19.001], [7.521, 9.778, 18.821], [6.894, 3.177, 16.893], [3.931, 6.59, 16.534], [10.379, 5.792, 15.076], [7.878, 8.777, 16.427], [0.382, 7.155, 18.677], [5.698, 4.749, 12.44], [5.758, 4.278, 20.375], [0.531, 1.144, 15.994], [5.738, 10.24, 12.428], [2.592, 0.178, 16.841], [6.898, 3.523, 11.263], [7.692, 1.906, 18.836], [2.185, 9.523, 19.868], [7.287, 10.122, 14.661], [2.455, 3.26, 11.945], [8.539, 2.513, 15.236], [6.027, 6.975, 20.859], [9.574, 9.465, 20.309], [1.97, 6.995, 11.518]]}, "structure_after_r2SCAN": {"cell_angstrom": [10.5, 10.5, 30.0], "elements": "O O O O Si O O Si Si Si O O Si O O O O Si Si O O O O O Si Si O Si O O O O O Si Si Si O Si Si Si Si O O O O O O Si O O O O O O O O O O Si Si Si O O Si O O Si O O O Si O O O Hf O O Hf O O O Hf O O Hf O Hf Hf O O O O Hf Hf Hf O O O Hf Hf O O O O O O O Hf Hf Hf Hf O O Hf Hf O O O O Hf O O Hf Hf O Hf O Hf O O O Hf O O O O O O Hf O O O O O Nd Nd Nd Nd O O O Nd O O Nd O O O Sr O O O Sr", "tags": "0100101111100111011011101001101010000000011100100110101000010000011011102121121212222122211211122112222222111111122211111211211212121212222212111111111111111111111", "positions_angstrom": [[6.782, 2.084, 7.739], [9.966, 6.889, 10.537], [2.41, 1.189, 8.536], [6.141, 0.869, 5.499], [1.825, 4.628, 16.919], [6.708, 7.78, 6.768], [2.98, 5.503, 12.834], [10.381, 0.836, 11.79], [10.13, 5.244, 10.034], [6.586, 0.658, 13.694], [10.032, 1.99, 12.86], [4.824, 8.987, 5.62], [7.979, 6.825, 7.186], [4.682, 7.315, 12.125], [4.876, 6.322, 9.748], [0.887, 4.203, 15.616], [10.348, 5.186, 8.421], [2.396, 0.461, 10.009], [8.409, 6.871, 10.001], [9.706, 1.882, 8.142], [1.304, 1.197, 10.964], [1.509, 10.892, 14.145], [8.414, 5.189, 9.99], [5.014, 4.557, 7.936], [5.244, 10.414, 10.996], [10.426, 5.354, 6.806], [1.465, 5.712, 6.354], [8.679, 2.85, 13.41], [2.082, 9.377, 9.634], [2.702, 5.34, 8.632], [0.749, 4.604, 10.902], [10.083, 3.88, 6.249], [8.559, 4.089, 12.406], [9.359, 0.531, 8.976], [7.016, 2.098, 6.126], [4.957, 0.007, 6.227], [5.346, 5.989, 5.678], [6.513, 0.741, 8.596], [1.21, 9.049, 8.26], [5.143, 7.518, 6.287], [9.977, 2.309, 6.595], [7.119, 7.335, 10.814], [10.472, 9.838, 12.339], [7.32, 1.96, 12.888], [9.336, 6.486, 6.31], [7.905, 10.429, 8.615], [3.726, 0.511, 10.913], [2.366, 6.455, 7.505], [0.948, 1.643, 6.26], [5.223, 8.981, 10.225], [6.06, 1.073, 10.105], [7.331, 5.355, 7.375], [2.373, 6.109, 16.453], [8.602, 1.874, 5.786], [4.124, 3.725, 10.291], [1.222, 7.476, 8.05], [6.362, 3.542, 5.726], [3.753, 7.246, 7.151], [2.174, 0.802, 6.94], [5.482, 7.452, 10.755], [5.979, 4.816, 6.656], [10.334, 9.829, 8.535], [5.356, 10.391, 7.825], [4.13, 4.898, 9.253], [1.809, 9.721, 6.912], [4.982, 6.291, 14.553], [4.534, 5.914, 13.106], [3.577, 0.885, 6.12], [9.318, 0.896, 10.538], [9.61, 6.903, 16.72], [0.758, 9.512, 13.821], [8.545, 7.534, 8.505], [8.252, 6.424, 22.554], [10.062, 11.169, 17.023], [3.0, 7.543, 22.851], [9.917, 7.739, 20.667], [4.994, 7.787, 18.727], [10.002, 2.292, 22.852], [0.84, 4.897, 18.225], [8.25, 8.95, 22.362], [6.472, 1.669, 17.005], [4.75, 4.96, 23.951], [4.742, 3.703, 22.368], [6.5, 8.916, 24.314], [3.0, 2.294, 22.852], [5.972, 5.652, 17.298], [6.502, 7.542, 22.846], [4.75, 10.209, 23.949], [3.003, 6.109, 24.381], [9.916, 2.554, 20.672], [1.627, 8.168, 13.501], [1.247, 8.95, 22.365], [8.225, 9.153, 20.274], [3.165, 1.515, 18.754], [4.584, 3.994, 20.359], [6.504, 6.108, 24.374], [1.248, 3.7, 22.37], [6.42, 10.27, 20.523], [5.053, 10.935, 16.361], [6.501, 2.292, 22.851], [10.001, 3.665, 24.322], [2.998, 8.916, 24.32], [6.5, 0.856, 24.377], [3.002, 0.858, 24.378], [4.75, 1.177, 22.558], [8.25, 3.7, 22.366], [8.272, 5.25, 18.602], [10.018, 6.568, 18.753], [8.312, 3.984, 20.29], [9.82, 1.261, 18.951], [4.645, 9.123, 20.157], [5.26, 1.161, 14.453], [10.225, 8.95, 14.927], [1.25, 10.205, 23.949], [8.251, 10.204, 23.947], [10.001, 0.855, 24.379], [2.989, 2.499, 20.68], [1.167, 2.14, 18.749], [2.934, 4.977, 20.07], [6.498, 1.303, 19.153], [10.09, 5.082, 20.375], [8.251, 1.175, 22.56], [1.242, 3.886, 20.141], [6.646, 6.581, 18.995], [10.0, 8.913, 24.317], [1.305, 8.886, 20.225], [4.879, 10.654, 18.56], [8.252, 4.958, 23.947], [5.719, 9.138, 16.226], [10.0, 6.107, 24.376], [2.789, 3.381, 17.184], [1.251, 4.957, 23.954], [3.038, 7.922, 20.772], [6.5, 3.668, 24.319], [8.209, 7.903, 18.643], [1.251, 1.174, 22.559], [1.253, 6.422, 22.56], [2.999, 3.667, 24.324], [10.003, 7.541, 22.847], [4.742, 8.952, 22.364], [6.633, 2.549, 20.76], [4.75, 6.426, 22.559], [4.858, 2.707, 18.857], [8.1, 10.537, 18.683], [7.384, 3.828, 16.811], [4.471, 7.161, 16.532], [11.043, 6.629, 15.142], [8.534, 9.4, 16.471], [0.991, 7.902, 18.565], [5.52, 4.821, 12.424], [6.338, 5.051, 20.265], [1.189, 1.797, 15.963], [5.963, 10.304, 12.387], [3.089, 0.768, 16.799], [6.754, 3.632, 11.196], [8.239, 2.656, 18.694], [2.762, 10.274, 19.786], [7.685, 10.404, 14.526], [2.438, 3.356, 12.099], [8.646, 3.132, 14.96], [6.6, 7.764, 20.732], [10.158, 10.234, 20.159], [1.967, 7.181, 11.477]]}, "notes_on_the_results": {"known_limit": "Where our DFT code holds a lanthanide's 4f shell in the core, it uses pslibrary's PAW files with an added f projector. That projector was set by agreement with VASP, so a repeat in VASP isn't wholly independent. "}, "run_times": ["melt and quench of 2 cells with the learned potential PET-MAD, 64 runs (163 atoms): 2,033 to 6,012 s each on 4 vCPUs (AMD EPYC, Intel Xeon).", "r²SCAN relaxation in our DFT code, 127 runs (163 atoms): 137 to 803 s each on 16 vCPUs (AMD EPYC, Intel Xeon).", "HSE06 single point in our DFT code, 4 runs (163 atoms): 498 to 912 s each on 16 vCPUs (AMD EPYC, Intel Xeon)."]}